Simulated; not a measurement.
{"formula": "Bi2SnTe4", "space_group": "R-3m", "property": "electronic permittivity and Born charges", "method": {"name": "HSE06 perturbation theory, with the ions held, on the structure from r²SCAN+rVV10", "program": "dft", "known_error": "In our tests of HSE06 on 19 crystals without moments, the electronic permittivity was typically 2% from the measured one, and at worst 35% too low."}, "notes": ["Those differ slightly, which adds to the error of any difference between the runs, and can by itself fail a check.", "The structure's stability wasn't tested in HSE06.", "The remaining notes are on the crystal's structure and ground state.", "Without spin–orbit coupling, the gap in r²SCAN+rVV10 of a compound of Pb, Bi or Po can be far wider than the real one, as it is in PbTe and Bi₂Te₃.", "With spin–orbit coupling a gap in r²SCAN+rVV10 is usually too narrow, so it needn't be nearer the real one than the gap without."], "caution": "Some of these results are doubtful; see the notes after them.", "structure": {"cell": {"a": 4.416, "c": 42.382}, "sites": [["Bi", "6c", 0, 0, 0.4253], ["Sn", "3a", 0, 0, 0], ["Te", "6c", 0, 0, 0.132], ["Te", "6c", 0, 0, 0.2897]], "relaxed_in": "r²SCAN+rVV10", "starting_structure": "a calculated one from the Materials Project"}, "values": {"electronic_permittivity": null, "refractive_index": null, "principal_refractive_indices": null, "birefringence": null, "reflectance_below_the_gap": null, "electronic_polarisability_Å3_per_formula_unit": null, "electronic_permittivity_tensor": null, "born_charges_e": null}, "ground_state": {"method": "r²SCAN+rVV10", "program": "dft", "energy_above_hull_meV_per_atom": 0, "magnetic_order": "none"}, "notes_on_the_results": {"notes": ["The field's first k-mesh was too coarse, so HSE06's response is from a finer one.", "The numbers that follow are only as calculated, and are too unsure to count as results. The response to a field didn't converge with the k-points of our usual mesh, nor with those of a finer one.", "Electronic permittivity ε∞, with the ions held: 26.63 in the plane of a and b and 18.14 along c, with a mean of 23.80. Well below the gap and above the vibrations, the mean gives a refractive index of 4.879, and the birefringence is 0.901, with the lower index for a field along c.", "Born charges in e, as means over directions: Bi +6.78 (principal values +3.77, +8.29 and +8.29), Sn +5.85 (principal values +4.28, +6.64 and +6.64), Te1 −3.79 (principal values −5.03, −5.03 and −1.31), Te2 −5.92 (principal values −6.58, −6.58 and −4.59).", "Where the gap without exact exchange is narrow or closed, as it is here, HSE06's electronic permittivity can be far off.", "Spin–orbit coupling closes the gap in r²SCAN+rVV10, so these values, which leave it out, may be far off.", "The remaining notes are on the crystal's structure and ground state.", "Learned potentials relaxed some other structures of this formula and put them higher, and DFT didn't calculate them, so one may still be lower."]}, "run_times": {"this_property": ["HSE06 single point (7 atoms, 49 k-points): 9 s on 16 vCPUs (AMD EPYC).", "HSE06 DFPT permittivity and Born charges with their ground state, 2 runs (7 atoms): 14 min (49 k-points) and 58 min (128 k-points) on 32 vCPUs.", "r²SCAN DFPT permittivity and Born charges with their ground state (7 atoms, 49 k-points): 5.2 min on 4 vCPUs (Intel Xeon).", "r²SCAN DFPT permittivity and Born charges with their ground state (7 atoms, 128 k-points): 90 s on 16 vCPUs (AMD EPYC).", "r²SCAN DFPT permittivity and Born charges with their ground state (7 atoms, 169 k-points, 289-point k-mesh for the density and further k-points of its own for the field's response): 11 min on 4 vCPUs (Intel Xeon Platinum 8488C).", "Together these used 39 vCPU-hours."]}}